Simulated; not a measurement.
{"formula": "La2Rh2Si", "space_group": "C2/c", "property": "optical response and colour of a metal", "method": {"name": "r²SCAN", "program": "dft", "known_error": "In our tests on 21 metals, its reflectance near 633 nm missed the measured one by 4 percentage points in the median, but by 19 to 28 in copper, TiN and AuAl₂, and in an earlier test by 38 in VN."}, "notes": ["The spectrum is that of independent particles, without local fields or spin–orbit coupling. The free electrons' damping isn't calculated, but taken as 0.1 eV. The transitions between bands are smeared by 0.1 eV, and their lifetimes, which would smooth peaks and dips, are left out.", "A reflectance is a flat surface's at normal incidence, and the colour is that of its mirror reflection in daylight. They and ε are means over polarisations. The film is free-standing and has that mean ε, and the sunlight is AM1.5G. The sphere is far smaller than the wavelength, and a value for a range is a mean over photon energy.", "r²SCAN misplaces the f levels of La, so the transitions from or to them are unreliable.", "The lowest plasmon is taken as the first energy at which ε₁ rises through zero with an ε₂ under 2, or under 5 if that zero is sharp. The strongest peak of energy loss can lie far higher. Over 8 eV ε₁ often grazes zero, so the plasmon can be many eV wide, and another zero could have counted. Its energy hasn't been tested against measurement."], "values": {"unscreened_plasma_energy_of_free_electrons_eV": 2.52, "least_unscreened_plasma_energy_over_polarisations_eV": 2.21, "polarisation_of_plasmon_and_onset": "in the direction in which the crystal conducts best", "lowest_plasmon_eV": 12.13, "interband_onset_eV": null, "reflectance_percent": {"450 nm": 50, "550 nm": 50, "633 nm": 53, "650 nm": 54}, "permittivity_at_633_nm": {"ε1": 2.4, "ε2": 21}, "interband_ε2": {"0.5 eV": 48, "0.75 eV": 44, "1 eV": 39, "1.25 eV": 29, "1.5 eV": 24, "2 eV": 20, "3 eV": 18, "5 eV": 8.4}, "colour_CIELAB": {"L*": 77, "a*": 2, "b*": 0, "C*": 2}, "sunlight_absorbed_by_an_opaque_piece_percent": 45, "daylight_through_a_10_nm_film_percent": 23, "width_of_hyperbolic_range_eV": 0.0, "absorption_of_a_small_sphere_in_water_um2_per_um3": {"400 to 700 nm": 13, "700 to 1350 nm": 4.6}, "mean_interband_ε2_from_800_to_2500_nm": 36}, "structure": {"cell": {"a": 9.966, "b": 5.774, "c": 7.772, "beta": 105.74}, "sites": [["La", "8f", 0.1508, 0.1418, 0.1508], ["Rh", "8f", 0.1226, 0.365, 0.5106], ["Si", "4e", 0, 0.6142, 0.25]], "relaxed_in": "r²SCAN", "starting_structure": "a calculated one from the Alexandria database"}, "ground_state": {"method": "r²SCAN", "program": "dft", "energy_above_hull_meV_per_atom": 52, "magnetic_order": "none"}, "notes_on_the_results": {"notes": ["The free electrons' plasma energy is 2.52 eV (3.0 at 8° from c, 2.2 nearly perpendicular to the bc plane and 2.2 along b). The plasmon is given for light polarised in the direction in which the crystal conducts best. That polarisation's ε₁ first rises through zero at 0.52 eV, but with an ε₂ of 79 that is too damped to count as a plasmon. The lowest zero that is sharp, or has little loss, is the plasmon at 12.13 eV.", "For light polarised in the direction in which the crystal conducts best, the ε₂ of the transitions between bands is already over 1 at 0.3 eV, the lowest energy that is looked at, so no onset is given. A clear window, in which it stays under 1 just above the plasmon, is looked for only where the plasmon lies under 5 eV.", "At 633 nm, by axis, ε is −2.4 + 20i at 14° from c, 2.7 + 18i along b and 6.9 + 24i at 30° from a. Depending on the polarisation, the reflectance runs from 50 to 56%, a contrast of 6 points.", "The absorption of a small sphere of it in water has no strong, clear peak between 0.5 and 5 eV, but rises to 64 μm² per μm³ by 5 eV. The sphere's plasmon needs ε₁ near −3.5 and a small ε₂.", "From 0.67 eV to 2.81 eV, ε₁ is negative for one polarisation and positive for another, and that is the widest of several such stretches. But to count as hyperbolic it has to be larger in size than ε₂ in both, and no such range is 0.05 eV wide. Within that stretch it comes nearest at 1.24 eV, where ε is −9.5 + 34i along c and 13 + 25i perpendicular to the bc plane."]}, "run_times": {"this_property": ["r²SCAN single point with independent-particle optics (10 atoms, 300 k-points, 150-point k-mesh for the optics, 192 bands, k·p interpolation between the k-points): 66 s on 16 vCPUs (AMD EPYC)."]}}